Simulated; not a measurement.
{"formula": "Ag2BeSnSe4", "space_group": "I-42m", "property": "second-order optical susceptibility", "method": {"name": "r²SCAN perturbation theory to third order, for the electrons at low frequency with the ions held, on the structure from r²SCAN+rVV10", "program": "The DFT code, with our own scripts for the figures over directions", "known_error": "The error of these figures isn't known, since our tests against measurement counted no such run."}, "notes": ["The response has local fields but no excitons, and keeps r²SCAN's own gap, which is about 0.2 eV on its k-mesh, though a mesh can miss the band edges.", "If spin–orbit coupling, which this response leaves out, makes the real gap narrower than r²SCAN's is without it, the electrons' response is probably larger, and if it closes or inverts the gap these values don't hold.", "The remaining notes are on the crystal's structure and ground state.", "The ground state's two gaps alone don't show whether spin–orbit coupling has inverted the bands.", "r²SCAN+rVV10 puts Cu's and Ag's filled d levels too high, so such a compound's gap is typically 0.6 to 1.1 eV too narrow, and can close."], "caution": "Some of these results are doubtful; see the notes after them.", "structure": {"cell": {"a": 5.52, "c": 12.643}, "sites": [["Ag", "4d", 0, 0.5, 0.25], ["Be", "2a", 0, 0, 0], ["Sn", "2b", 0, 0, 0.5], ["Se", "8i", 0.2254, 0.2254, 0.1116]], "relaxed_in": "r²SCAN+rVV10", "starting_structure": "a calculated one, made by putting other elements into a structure from the Materials Project or the Crystallography Open Database and relaxing it with the learned potential PET-OMat"}, "values": {"powder_d_pm_per_V": null, "largest_d_with_pump_and_harmonic_polarised_alike_pm_per_V": null}, "ground_state": {"method": "r²SCAN+rVV10", "program": "dft", "energy_above_hull_meV_per_atom": 54, "magnetic_order": "none"}, "notes_on_the_results": {"notes": ["This run failed a check, so its figures are only in these notes, as calculated, and aren't given as values. In r²SCAN+rVV10 the gap is only 0.16 eV, under our limit of 0.3 eV, below which a response of third order may be far off. In r²SCAN+rVV10 the least direct gap is only 0.16 eV, under our limit of 0.7 eV, below which a response of third order depends strongly on the gap, and may not be converged.", "d = χ⁽²⁾/2 in pm/V, with x, y and z along a, b and c: d₁₄ = −331, and symmetry gives the rest.", "Kurtz and Perry's root mean square over orientations, as for a powder, is 280 pm/V. With the pump and its harmonic polarised alike, d reaches 382 pm/V, at θ = 55° from z and φ = 45° from x.", "The electrons' refractive index at low frequency is 3.264 for light polarised across c and 2.941 along it. Miller's ratio, the powder's d over the cube of the mean susceptibility of 8.98, is 0.386 pm/V. The run bounds its own numerical error at 1.15 pm/V in an entry of d."]}, "run_times": {"this_property": ["r²SCAN DFPT Raman tensors and χ⁽²⁾ with their ground state (8 atoms, 4×4×4 k-mesh, 8×8×8 k-mesh for the density and further k-points of its own for the field's response): 12 min on 16 vCPUs (AMD EPYC)."]}}